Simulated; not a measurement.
{"step": "BH3* → BH2* + H*", "covered_by": "F*, 12 in the cell, or 11.8 a nm²", "face": "Ru(0001)", "about": "Part of a network of reactions for the thermal atomic layer deposition of Ru on itself. The slab was cut from the crystal at rev-vdW-DF2's lattice (a = 2.711, c = 4.276 Å), and is 6.4 Å thick, with its lowest 50% of atoms held. In rev-vdW-DF2's tests of this slab with Cl, CO and an adatom, a finer k-mesh than the energies' moved an energy of adsorption by up to 0.01 eV (0.5%), a wider cell (where the site was the same) by 0.01 eV (0.6%), and more held layers by 0.07 eV (3.3%), where the percentages are of those energies' mean size.", "method": "Plane-wave PAW DFT in our DFT code. rev-vdW-DF2 made the structures and vibrations, from starts that learned potentials proposed, and r²SCAN+rVV10, optB88-vdW and RPBE are single points on those structures. optB88-vdW is close kin to rev-vdW-DF2, so their agreement shows little. RPBE has no dispersion, so it binds large fragments too weakly, to the slab and to each other. A star marks what is adsorbed. Energies are electronic, with no zero-point energy unless they say so. PET-MAD ran with D3 dispersion. The slab is Ru64, with its lowest 32 atoms held, in a cell of 1.02 nm² by 22.5 Å, with a dipole correction. Its k-mesh is 2×2 shifted for structures and 3×3 shifted for energies, which are extrapolated from a Gaussian smearing of 0.2 eV. Each energy had a search for lower electronic states. rev-vdW-DF2's also tested for a magnet, and the other methods have spin only where it found one. In a bond or a structure the slab's atoms are marked (s) and the layer's (l), and z is from the slab's highest atom under the layer alone. Atoms count as bonded within 1.22 times the sum of their covalent radii plus 0.1 Å, and hollows of different stacking aren't told apart. Wavenumbers are with the slab held still, so by the reduced mass the stretch of a bond to one of its atoms is too low, by up to about half where that atom is much the lighter. The layer is held still too, so the stretch of a heavy atom's bond to one of its light atoms can be several times too low. The layer's copies are spectators, and whatever the equation names is added to them. Every structure has that same count, which stay whole on the slab but are arranged anew, and its energy is taken against the layer alone, as its own search arranged it, which needn't be the lowest way. What is added can squeeze the spectators into the rest of a small cell, which can cost more than on a wide face at this coverage. Only a metal atom that is added, bare or in a complex, may bond to spectators, and not if one of its ligands is their like. Any other bond to one counts as another species, and so as another step. Whether such a layer would form, or last at a process's temperature, isn't tested here. Each reactant and product is at its lowest found, in a cell of its own with the whole layer.", "the_layer_alone_in_rev-vdW-DF2": {"copies_by_their_bonds": {"F to 3 Ru": 8, "F to 1 Ru": 4}}, "search": "The learned potential PET-MAD began 18 scans and 40 guesses with the bonds half made, tried tops in 64 further arrangements of the spectators, and refined the lowest. DFT tried 3 of its lowest paths, and a lower one may exist. Moves between sites, of the spectators too, are taken to be faster than the step.", "known_errors": ["Against 15 barriers of small molecules on Ru, Rh, Ir and NiAl, derived from measurements (three are those of functionals that match molecular beams, one of them RPBE), the mean absolute error was 0.41 eV (46% of the mean size) in rev-vdW-DF2, 0.50 (55%) in r²SCAN+rVV10, 0.35 (39%) in optB88-vdW and 0.16 (18%) in RPBE. On average rev-vdW-DF2 put the 7 from the gas 0.56 eV (77%) too low, the 5 splittings on the surface 0.29 eV (31%) too low and the 3 recombinations 0.28 eV (22%) too high. In rev-vdW-DF2, 29 differences between them of over 0.2 eV (0.87 on average) were 58% off, and 86% had the right sign. So rev-vdW-DF2 missed our pass mark (0.2 eV and 25%, with differences under 50% off and 85% right in sign). RPBE met it. Trends between faces are barely tested. No measured case had a halogen, a precursor or a large ligand, or was on Mo or a silicide.", "That check is of clean faces. Among spectators only two values were checked, water's binding among O on Ru and CO's barrier to burning among O on Rh (with 0.44 of a layer, against the measured 0.5), and the mean absolute error was 0.18 eV (20% of the mean size) in rev-vdW-DF2, 0.33 (37%) in r²SCAN+rVV10, 0.18 (21%) in optB88-vdW and 0.27 (30%) in RPBE. These are too few for a pass.", "A lower arrangement may exist. A fragment that is no step's reactant has seldom had such a start.", "Of 161 random states and tops on covered faces, a search twice as long from another seed found one lower by over 0.1 eV for 29 (18%), by 1.12 eV at most, and only a higher one for 25. It found one for 1 of the 2 that had none.", "In 14 random cases with no spin in the narrower cells, VASP's r²SCAN+rVV10 gave the saddles' heights over their two ends within 0.008 eV of this program's on average (1.0% of their mean size), and 0.04 eV at worst."], "outcome": "The top is a saddle that was converged on DFT's forces, with a negative curvature along its mode. DFT relaxations from its two sides gave the structures before and after it. Those could stop at 0.05 eV/Å, so either may be a shelf and no true minimum.", "top_above_the_reactants_eV": {"covered": {"r²SCAN+rVV10": 0.89, "optB88-vdW": 1.11, "RPBE": 1.44}, "clean": {"rev-vdW-DF2": 0.31, "r²SCAN+rVV10": 0.28, "optB88-vdW": 0.32, "RPBE": 0.33}}, "top_above_the_free_molecule_eV": {"covered": {"r²SCAN+rVV10": -0.65, "optB88-vdW": -0.05, "signs": "differ, but only by RPBE's"}, "clean": {"rev-vdW-DF2": -2.7, "r²SCAN+rVV10": -3.06, "RPBE": -2.04}}, "top_above_the_products_eV": {"covered": {"r²SCAN+rVV10": 0.4, "optB88-vdW": 0.84, "RPBE": 1.37}, "clean": {"rev-vdW-DF2": 0.23, "r²SCAN+rVV10": 0.23, "optB88-vdW": 0.21, "RPBE": 0.21}}, "reaction_energy_eV": {"covered": {"rev-vdW-DF2": 0.22, "r²SCAN+rVV10": 0.49, "optB88-vdW": 0.27, "RPBE": 0.07, "range": "0.42 eV, 160% of their mean size (0.27 eV without RPBE)", "signs": "agree"}, "clean": {"rev-vdW-DF2": 0.08, "r²SCAN+rVV10": 0.05, "optB88-vdW": 0.11, "RPBE": 0.12}}, "rise_of_the_top_from_the_clean_face_eV": {"r²SCAN+rVV10": 2.41, "optB88-vdW": 2.39, "RPBE": 2.97, "signs": "agree"}, "rates": {"about": "By transition-state theory, at kT/h over the highest in free energy of the top and the two sides, with no tunnelling, diffusion or count of equivalent paths. Where two fragments meet, a constant is per site, and is to be multiplied by both coverages. The adsorbate's atoms vibrate harmonically on a rigid slab, with imaginary modes and those under 50 cm⁻¹ raised to that, which understates the entropy of what is loosely bound. They leave out the layer's own vibrations and the entropy of its arrangements.", "°C": [200, 300, 400], "forward": {"rev-vdW-DF2_zero_point_change_to_the_top_eV": -0.11, "rev-vdW-DF2_prefactor_over_the_top_at_300_°C_per_s": "2.0e+13", "log10_rate_constant_per_s": {"rev-vdW-DF2": [2.1, 4.1, 5.6], "r²SCAN+rVV10": [4.8, 6.4, 7.5], "optB88-vdW": [2.5, 4.5, 5.9], "RPBE": [-1.0, 1.6, 3.4], "range": [5.8, 4.8, 4.1], "range_without_RPBE": [2.7, 2.3, 1.9]}}, "backward": {"rev-vdW-DF2_zero_point_change_to_the_top_eV": -0.04, "rev-vdW-DF2_prefactor_over_the_top_at_300_°C_per_s": "1.2e+13", "log10_rate_constant_per_s": {"rev-vdW-DF2": [3.6, 5.3, 6.5], "r²SCAN+rVV10": [9.2, 9.9, 10.4], "optB88-vdW": [4.5, 6.1, 7.2], "RPBE": [-1.1, 1.4, 3.2], "range": [10.3, 8.5, 7.2], "range_without_RPBE": [5.6, 4.6, 3.9]}}, "from_the_gas": {"about": "Of an ideal gas that is trapped at every collision, and then either leaves or takes this step, on 15 sites a nm². It assumes a free way to where the path begins, which may be a ready hole in the layer, so the real chance may be orders of magnitude lower.", "collisions_per_site_and_s_at_10_Pa": [22000.0, 20000.0, 18000.0], "log10_chance_per_collision_if_the_way_in_is_free": {"rev-vdW-DF2": [-0.5, -0.8, -1.1], "r²SCAN+rVV10": [0.0, 0.0, 0.0], "optB88-vdW": [-2.5, -2.6, -2.6], "RPBE": [-12.9, -11.2, -9.9], "range": [12.9, 11.2, 9.9], "range_without_RPBE": [2.5, 2.6, 2.6]}}}, "in_rev-vdW-DF2": {"apart": {"BH3*": "B to 3 Ru; H to 1 Ru (×3)", "BH2*": "B to 3 Ru; H to 1 Ru", "H*": "H to 3 Ru"}, "along_the_path": {"before": {"eV_against_the_top_on_the_structures_mesh": -0.6, "parting_B1–H4_Å": 1.34, "bonded": "B to 3 Ru; H to 1 Ru (×2)"}, "top": {"eV_against_the_top_on_the_structures_mesh": 0.0, "bonded": "B to 3 Ru; H to 1 Ru (×2)"}, "after": {"eV_against_the_top_on_the_structures_mesh": -0.08, "parting_B1–H4_Å": 2.68, "bonded": "B to 3 Ru; H to 1 Ru; H to 3 Ru"}}, "at_the_top": {"bonds_to_the_slab_Å": {"B1–Ru(s)": [2.14, 2.15, 2.28], "H3–Ru(s)": [1.76], "H4–Ru(s)": [1.68]}, "own_bonds_Å": {"B1–H2": 1.2, "B1–H3": 1.33}, "bader_charge_e": -0.07, "bader_charges_e": {"B1": 0.86, "H2": -0.47, "H3": -0.35, "H4": -0.11}, "work_function_eV": {"the_layer_alone": 7.5, "with_it": 7.16}, "wavenumbers_cm-1": "158i 270 346 437 474 511 615 645 1403 1716 1770 2558", "to_the_nearest_spectators_Å": ["H3–F(l) 2.44", "H4–F(l) 2.57", "H4–F(l) 2.71"], "structure_Å": "B1 0.00 0.00 1.47; H2 0.39 0.37 2.55; H3 -1.19 -0.55 1.69; H4 1.77 -1.68 1.29; Ru(s) 1.34 -0.74 -0.02; Ru(s) -0.10 1.72 -0.02; Ru(s) -1.36 -0.65 -0.06; F(l) -3.31 -1.76 1.70; F(l) 0.69 -3.99 1.64; F(l) 3.33 0.52 1.58"}}, "doubts": ["The barrier to getting through the layer from the gas has no estimate here, and may be what limits this step."], "run_times": ["a search for a fragment's layers with the learned potential PET-MAD (88 atoms): 1,569 s on 16 vCPUs (AMD EPYC).", "anneals by molecular dynamics, and relaxations with a learned potential, and not DFT (76 atoms): 120 s on one shared H100.", "relaxations with a learned potential, and not DFT (76 atoms): 2 s on one shared H100.", "rev-vdW-DF2 relaxation of a slab in our DFT code, 4 runs (76 atoms): 44 to 110 s each on 16 vCPUs (AMD EPYC).", "rev-vdW-DF2 single point on a slab in our DFT code, with a search for lower electronic states, 3 runs (76 to 80 atoms): 32 to 505 s each on 16 vCPUs (AMD EPYC, Intel Xeon).", "a search for a fragment's poses with the learned potential PET-MAD (68 atoms): 91 s on 16 vCPUs (AMD EPYC).", "a search for a step's saddles with the learned potential PET-MAD, 2 runs (68 to 80 atoms): 437 to 841 s each on 16 vCPUs (Intel Xeon).", "a search for a fragment's poses among spectators with the learned potential PET-MAD (80 atoms): 238 s on 16 vCPUs (AMD EPYC).", "rev-vdW-DF2 search for a saddle and its ends in our DFT code, with the learned potential PET-MAD choosing the steps (80 atoms): 1,752 s on 16 vCPUs (Intel Xeon).", "r²SCAN+rVV10 single point on a slab in our DFT code, with a search for lower electronic states, 2 runs (76 to 80 atoms): 122 to 235 s each on 16 vCPUs (AMD EPYC).", "optB88-vdW single point on a slab in our DFT code, with a search for lower electronic states, 2 runs (76 to 80 atoms): 39 to 120 s each on 16 vCPUs (AMD EPYC, Intel Xeon).", "RPBE single point on a slab in our DFT code, with a search for lower electronic states, 2 runs (76 to 80 atoms): 35 to 61 s each on 16 vCPUs (AMD EPYC).", "rev-vdW-DF2 force constants of an adsorbate by finite differences in our DFT code (80 atoms): 327 s on 16 vCPUs (Intel Xeon)."]}